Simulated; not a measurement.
{"series": "WCl* + H* → W* + HCl*, on the clean faces of conductors", "what_changes": "the face", "about": "These values are gathered from the members' own records, and the series may have further members that aren't given here. A pair of members is compared in the methods that have both. The methods disagree on it if two put it in opposite orders, each by more than any stated margin, and it's otherwise too close to tell if one is within that margin. Signs are counted likewise. A percentage is null where the mean size is within the margin. Agreement between methods doesn't show that they're right.", "quantities": [{"quantity": "the reaction's energy, in eV", "methods_and_checks": ["Plane-wave PAW DFT. rev-vdW-DF2 made the structures and vibrations, from starts that learned potentials proposed, and r²SCAN+rVV10, optB88-vdW and RPBE are single points on those structures. optB88-vdW is close kin to rev-vdW-DF2, so their agreement shows little, and RPBE has no dispersion, so it binds large fragments too weakly. A star marks what is adsorbed. Each fragment is alone in its cell on a clean face, where a film that grows is crowded and rough. Energies are electronic, with no zero-point energy unless they say so. Against 9 binding energies of H, O and small molecules on Ru, Rh and Ir, derived from measurements, the mean absolute error was 0.33 eV (29% of the mean size) in rev-vdW-DF2, 0.49 (43%) in r²SCAN+rVV10, 0.33 (29%) in optB88-vdW and 0.29 (25%) in RPBE. In rev-vdW-DF2, all of them were too strong. RPBE's error is mostly that of NH₃ and two alkanes, which it binds too weakly or not at all. In rev-vdW-DF2, 7 differences between them of over 0.2 eV (0.61 on average) were 25% off, and 100% had the right sign. So rev-vdW-DF2 missed our pass mark (0.2 eV and 25%, with differences under 50% off and 85% right in sign). Trends between faces are barely tested. No measured case had a halogen, a precursor or a large ligand, or was on Mo or a compound. In all 26 whole reactions that were checked against tabulated enthalpies (of metal halides, carbonyls and RuO₄), all four methods put the way from the gaseous precursor to the film too far uphill, by a mean 1.6 to 1.9 eV a molecule (47% to 57% of the mean size). Their spread doesn't show this error, and how it's shared among the steps is unknown."], "members": [{"member": "W(110)", "rev-vdW-DF2": 2.34, "r²SCAN+rVV10": 2.61, "optB88-vdW": 2.35, "RPBE": 2.5}, {"member": "tetragonal WSi₂(112)", "rev-vdW-DF2": 2.8, "r²SCAN+rVV10": 3.08, "optB88-vdW": 2.83, "RPBE": 2.82}], "agreement": {"margin": 0.05, "all methods but RPBE": {"on_each_member's_sign": {"agree": 2, "disagree": 0}, "on_each_pair's_order": {"agree": 1, "disagree": 0}}, "all methods": {"on_each_member's_sign": {"agree": 2, "disagree": 0}, "on_each_pair's_order": {"agree": 1, "disagree": 0}}, "r²SCAN+rVV10 against rev-vdW-DF2": {"on_each_member's_sign": {"agree": 2, "disagree": 0}, "on_each_pair's_order": {"agree": 1, "disagree": 0}, "mean_difference": 0.275, "mean_absolute_difference_as_percent_of_the_mean_size": 10.7, "mean_absolute_difference_in_changes_between_members_as_percent_of_their_mean_size": 2.2}, "optB88-vdW against rev-vdW-DF2": {"on_each_member's_sign": {"agree": 2, "disagree": 0}, "on_each_pair's_order": {"agree": 1, "disagree": 0}, "mean_difference": 0.02, "mean_absolute_difference_as_percent_of_the_mean_size": 0.8, "mean_absolute_difference_in_changes_between_members_as_percent_of_their_mean_size": 4.3}, "RPBE against rev-vdW-DF2": {"on_each_member's_sign": {"agree": 2, "disagree": 0}, "on_each_pair's_order": {"agree": 1, "disagree": 0}, "mean_difference": 0.09, "mean_absolute_difference_as_percent_of_the_mean_size": 3.5, "mean_absolute_difference_in_changes_between_members_as_percent_of_their_mean_size": 30.4}}}, {"quantity": "the barrier, as the rise from the reactants to the highest of them, the top and the products, in eV", "methods_and_checks": ["Plane-wave PAW DFT. rev-vdW-DF2 made the structures and vibrations, from starts that learned potentials proposed, and r²SCAN+rVV10, optB88-vdW and RPBE are single points on those structures. optB88-vdW is close kin to rev-vdW-DF2, so their agreement shows little, and RPBE has no dispersion, so it binds large fragments too weakly. A star marks what is adsorbed. Each fragment is alone in its cell on a clean face, where a film that grows is crowded and rough. Energies are electronic, with no zero-point energy unless they say so. Against 15 barriers of small molecules on Ru, Rh, Ir and NiAl, derived from measurements (three are those of functionals that match molecular beams, one of them RPBE), the mean absolute error was 0.41 eV (46% of the mean size) in rev-vdW-DF2, 0.50 (55%) in r²SCAN+rVV10, 0.35 (39%) in optB88-vdW and 0.16 (18%) in RPBE. On average rev-vdW-DF2 put the 7 from the gas 0.56 eV (77%) too low, the 5 splittings on the surface 0.29 eV (31%) too low and the 3 recombinations 0.28 eV (22%) too high. In rev-vdW-DF2, 29 differences between them of over 0.2 eV (0.87 on average) were 58% off, and 86% had the right sign. So rev-vdW-DF2 missed our pass mark (0.2 eV and 25%, with differences under 50% off and 85% right in sign). RPBE met it. Trends between faces are barely tested. No measured case had a halogen, a precursor or a large ligand, or was on Mo or a silicide. In all 26 whole reactions that were checked against tabulated enthalpies (of metal halides, carbonyls and RuO₄), all four methods put the way from the gaseous precursor to the film too far uphill, by a mean 1.6 to 1.9 eV a molecule (47% to 57% of the mean size). Their spread doesn't show this error, and how it's shared among the steps is unknown."], "members": [{"member": "W(110)", "note": "On the lowest proposed path DFT couldn't converge this step's saddle, so the barrier is only an estimate, which may be too high or too low. ", "rev-vdW-DF2": 2.34, "r²SCAN+rVV10": 2.61, "optB88-vdW": 2.36, "RPBE": 2.67}, {"member": "tetragonal WSi₂(112)", "note": "On the lowest proposed path DFT couldn't converge this step's saddle, so the barrier is only an estimate, which may be too high or too low. ", "rev-vdW-DF2": 2.8, "r²SCAN+rVV10": 3.08, "optB88-vdW": 2.83, "RPBE": 2.82}], "agreement": {"margin": 0.05, "all methods but RPBE": {"on_each_member's_sign": {"agree": 2, "disagree": 0}, "on_each_pair's_order": {"agree": 1, "disagree": 0}}, "all methods": {"on_each_member's_sign": {"agree": 2, "disagree": 0}, "on_each_pair's_order": {"agree": 1, "disagree": 0}}, "r²SCAN+rVV10 against rev-vdW-DF2": {"on_each_member's_sign": {"agree": 2, "disagree": 0}, "on_each_pair's_order": {"agree": 1, "disagree": 0}, "mean_difference": 0.275, "mean_absolute_difference_as_percent_of_the_mean_size": 10.7, "mean_absolute_difference_in_changes_between_members_as_percent_of_their_mean_size": 2.2}, "optB88-vdW against rev-vdW-DF2": {"on_each_member's_sign": {"agree": 2, "disagree": 0}, "on_each_pair's_order": {"agree": 1, "disagree": 0}, "mean_difference": 0.025, "mean_absolute_difference_as_percent_of_the_mean_size": 1.0, "mean_absolute_difference_in_changes_between_members_as_percent_of_their_mean_size": 2.2}, "RPBE against rev-vdW-DF2": {"on_each_member's_sign": {"agree": 2, "disagree": 0}, "on_each_pair's_order": {"agree": 1, "disagree": 0}, "mean_difference": 0.175, "mean_absolute_difference_as_percent_of_the_mean_size": 6.8, "mean_absolute_difference_in_changes_between_members_as_percent_of_their_mean_size": 67.4}}}]}